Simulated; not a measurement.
{"formula": "RbCuUS3", "space_group": "Cmcm", "property": "magnetic ground state among collinear orders", "method": {"name": "r²SCAN", "program": "dft", "known_error": "On compounds of Ce, Yb and the actinides in our tests, it told rightly whether a magnet has a net moment or is an antiferromagnet in 29 of 41, and gave moments to 30 of 43 that have no magnetic order."}, "notes": ["The moments are spins alone, and a site's is that within a sphere whose radius is about 0.4 of its atom's shortest bond.", "A label such as S1 counts that element's sites, in the structure's order.", "The polarisation is averaged over about 0.1 eV.", "A partly filled 5f shell has several states in r²SCAN, and a calculation can end in one that is up to 0.1 eV per atom above the lowest, with another gap and another ranking of the magnetic orders.", "The moments on uranium are the spins alone, without the orbital moment, which opposes the spin and is usually as large or larger. The real moments on uranium, and their order, may be quite different, or they may vanish.", "r²SCAN can give a metal moments that are too large, or that the real one lacks, and can choose the wrong order."], "caution": "Some of these results are doubtful; see the notes after them.", "structure": {"cell": {"a": 4.007, "b": 14.546, "c": 10.361}, "sites": [["Rb", "4c", 0, 0.2584, 0.25], ["Cu", "4c", 0, 0.5347, 0.25], ["U", "4a", 0, 0, 0], ["S", "4c", 0, 0.9442, 0.25], ["S", "8f", 0, 0.3817, 0.5623]], "relaxed_in": "r²SCAN", "starting_structure": "a measured one from the Crystallography Open Database"}, "values": {"magnetic_order": "ferromagnetic", "kind_of_order_is_decided_in_this_method": false, "net_moment_μB_per_formula_unit": 2.0, "magnetisation_T": 0.15, "site_moments_μB": {"Cu": -0.04, "U": 1.96, "S1": -0.05, "S2": -0.05}, "spin_polarisation_at_fermi_level_percent": 100, "whole_band_gap_of_the_insulating_spin_eV": 2.3, "list_of_orders": [{"order": "parallel spins", "energy_meV_per_magnetic_atom": 0}, {"order": "spins opposed in none of the U–U pairs at 4.01 Å, none at 5.18 Å and all at 7.54 Å", "energy_meV_per_magnetic_atom": 0.0}, {"order": "spins opposed in none of the U–U pairs at 4.01 Å, half at 5.18 Å and none at 7.54 Å", "energy_meV_per_magnetic_atom": 13.6}, {"order": "spins opposed in none of the U–U pairs at 4.01 Å, half at 5.18 Å and all at 7.54 Å", "energy_meV_per_magnetic_atom": 13.6}, {"order": "spins opposed in none of the U–U pairs at 4.01 Å, all at 5.18 Å and all at 7.54 Å", "energy_meV_per_magnetic_atom": 48}]}, "ground_state": {"method": "r²SCAN", "program": "dft", "energy_above_hull_meV_per_atom": null}, "notes_on_the_results": {"notes": ["By their coarse meshes of k-points, the list's energies can be several meV off.", "The magnetic order is undecided, since the lowest states are too close to rank with confidence. One of them has opposed spins and no net moment, and the values are for another. The pairs that S bridges at over 140° are U–S–U at 5.18 Å (145°).", "This is the lowest state found from ten collinear starts. The list's distances and energies, per U, are from rougher runs with fewer k-points, on the structure relaxed from parallel spins. With the full k-points, and relaxed only where that promised a gain, the best other state lies within 0.1 meV per U of it. The list leaves out further states.", "It is a half-metal, with its gap in the minority spin. r²SCAN puts the filled 5f levels of uranium too high and the empty ones too low, which can close a gap, and then makes its magnetic order and spin polarisation unreliable.", "The states in the list of orders may have different fillings of the f orbitals, and much of their differences in energy may not be a coupling of the spins.", "The f electrons can settle in several states here, and a plain start needn't reach the lowest. So after a first relaxation and search of the magnetic orders, the DFT code searched for it, on coarse settings and with no symmetry imposed. The r²SCAN structure and order were then found again, starting from that search's orbitals. A lower state may still exist, as in a larger cell. The starts and orders that this record tells of are the second search's. Each search of the orbitals was also tried with a negligible U, of 10⁻⁶ eV, which can change where it ends. The crystal isn't compared with competing phases, since their orbitals weren't searched in that way. The ground state wasn't run with spin–orbit coupling."]}}